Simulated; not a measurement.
{"reaction": "Hf(iPr)(OMe)3 → Hf(OMe)3 + iPr", "what": "Loss of iPr from isopropyltrimethoxohafnium as a radical, in the gas", "ligands": {"iPr": "isopropyl", "OMe": "methoxo"}, "about": "Each species is calculated as one uncharged molecule in vacuum, in its lowest form found, whatever its form in a real solid, liquid or vapour. Molecules are chosen to fill series, and some have never been made.", "series": ["Loss of iPr from M(iPr)(OMe)3 as a radical, in the gas", "Loss of X from Hf(OMe)3X as a radical, in the gas", "Loss of iPr from Hf(iPr)Z3 as a radical, in the gas"], "method": {"program": "The DFT code, in Gaussian basis sets, with all electrons and scalar relativity (X2C).", "structures": "Shapes, conformers and spins were searched with the learned potential OrbMol-v2. The lowest few of each spin were then relaxed in PBE0-D3(BJ), which also gave the harmonic vibrations. That used x2c-TZVPPall on C and H, and the energies' basis on other atoms.", "energies": "Single points on those structures, each with a search for lower electronic states, in x2c-TZVPPall (quadruple zeta from K on) with added diffuse functions, and with no counterpoise correction. Open shells are unrestricted, and so is a singlet where that lowers it. Each species has the spin that is lowest in ωB97M-V, which is the main method. ωB97M(2) is a double hybrid. Its second-order term can fail badly for a partly filled d shell, above all in the first row.", "CCSD(T)": "On restricted Hartree–Fock orbitals, in x2c-TZVPPall, plus MP2's change on going to x2c-QZVPPall with added diffuse functions. Hf to Hg instead have cc-pwCVTZ-PP and cc-pwCVQZ-PP, with core potentials. The valence is correlated, with any shells just under it, and the rest is frozen. It isn't extrapolated to a complete basis.", "thermal_terms": "An ideal gas at 1 bar, of rigid rotors with PBE0-D3(BJ)'s unscaled harmonic vibrations. The entropy of modes under about 100 cm⁻¹ is damped by Grimme's formula. Only one conformer counts, so entropies and free energies of floppy molecules are rough. All the methods share these terms, and the spin–orbit shift.", "charges_and_bond_orders": "Intrinsic charges and spin populations come from the DFT code's own form of intrinsic atomic orbitals, and bond orders are Wiberg–Mayer indices in similar orbitals.", "spin_orbit_coupling": "Its shift is that of self-consistent two-component PBE0, in a triple-zeta basis with spin–orbit core potentials on heavy atoms. A light degenerate radical has its first-order lowering instead, and a free F, Cl or Br atom has its hydride's shift plus that lowering (an atom's from the DFT code's built-in PBE atom)."}, "check_against_measurements": "This reaction counts as unchecked, as the check had too few cases like it. On 30 measured transition metals' bond enthalpies (nearly all to F, Cl or methyl, and none of them to Zr or Hf), ωB97M-V is off by a mean of 18 kJ/mol (4.8%), and passes the marks that were set beforehand.", "check_of_the_search": "Of 139 random reactions that were searched again, with 2.5 times the effort and other random starts, 0 of 263 species and 2 of 32 saddles came out over 4 kJ/mol lower. The largest fall in a barrier was 41 kJ/mol (13%). The reaction enthalpies moved by a mean of 0.1 kJ/mol (0.04%). That leaves out 1 whose repeat hadn't ended.", "products_less_reactants": {"enthalpy_at_298_K_kJ_per_mol": {"ωB97M-V": 282.9, "PBE0-D3(BJ)": 265.3, "r²SCAN-D4": 252.4, "ωB97M(2)": 284.3, "CCSD(T)": 282.2}, "agreement": "The 5 values agree on its sign. They span 32 kJ/mol, or 11% of ωB97M-V's.", "its_parts_kJ_per_mol": {"ωB97M-V electronic energy": 291.3, "spin–orbit shift": 0.3, "PBE0-D3(BJ) zero-point energy": -10.6, "heating to 298 K": 1.8}, "PBE0-D3(BJ)_entropy_at_298_K_J_per_mol_K": 193, "ωB97M-V_Gibbs_energy_at_1_bar_kJ_per_mol": {"298 K": 225, "500 K": 184, "700 K": 143}, "D3(BJ)_dispersion's_part_of_PBE0's_value_kJ_per_mol": 15.5}, "the_broken_bond_in_PBE0-D3(BJ)": {"ligand": "iPr", "distances_Å": {"Hf–C": 2.228}, "bond_order": 0.79, "relaxed_force_constant_N_per_m": 183, "ligand's_intrinsic_charge_e": -0.39, "ligand's_Bader_charge_e": -0.55, "electronic_energy_to_part_the_unrelaxed_fragments_kJ_per_mol": 321, "their_relaxation_afterwards_kJ_per_mol": {"the rest": -10, "the ligand": -38}}, "ceilings_on_the_rate": {"method": "A rough ceiling, as no path was searched: the equilibrium constant, times the rate at which the two products would rejoin if every collision of hard spheres 5 Å across did so, and at most kT/h. A barrier to rejoining, a change of spin or the need to line up makes the real rate lower, perhaps by powers of ten. It's the forward rate alone, in the high-pressure limit, so a small molecule at a reactor's pressure can be far slower, and a surface far faster. The rates aren't checked against measurements, and an error of 10 kJ/mol changes one 8-fold at 300 °C. The methods share their entropies, whose error can be tenfold too, and isn't in the spread.", "200 °C": {"log10_of_the_rate_per_s": {"ωB97M-V": -11.1, "PBE0-D3(BJ)": -9.2, "r²SCAN-D4": -7.8, "ωB97M(2)": -11.3, "CCSD(T)": -11.0}, "spread_across_methods_in_powers_of_ten": 3.5, "in_ωB97M-V": {"set_by": "the products' parting", "ΔH_kJ_per_mol": 281, "log10_of_the_prefactor_of_exp(−ΔH/RT)_per_s": 19.9}}, "300 °C": {"log10_of_the_rate_per_s": {"ωB97M-V": -5.6, "PBE0-D3(BJ)": -4.0, "r²SCAN-D4": -2.9, "ωB97M(2)": -5.8, "CCSD(T)": -5.6}, "spread_across_methods_in_powers_of_ten": 2.9, "in_ωB97M-V": {"set_by": "the products' parting", "ΔH_kJ_per_mol": 280, "log10_of_the_prefactor_of_exp(−ΔH/RT)_per_s": 19.9}}, "400 °C": {"log10_of_the_rate_per_s": {"ωB97M-V": -1.8, "PBE0-D3(BJ)": -0.4, "r²SCAN-D4": 0.6, "ωB97M(2)": -1.9, "CCSD(T)": -1.8}, "spread_across_methods_in_powers_of_ten": 2.5, "in_ωB97M-V": {"set_by": "the products' parting", "ΔH_kJ_per_mol": 279, "log10_of_the_prefactor_of_exp(−ΔH/RT)_per_s": 19.8}}}, "species": [{"species": "Hf(iPr)(OMe)3", "name": "isopropyltrimethoxohafnium", "formula": "C6H16HfO3", "spin": "singlet", "starts_relaxed": {"by the learned potential": 32, "by DFT, until clearly higher": 2}, "in_PBE0-D3(BJ)": {"bonds_to_the_centre": [{"ligand": "iPr", "count": 1, "distances_Å": {"Hf–C": 2.228}, "bond_order": 0.79, "relaxed_force_constant_N_per_m": 183, "ligand's_intrinsic_charge_e": -0.39}, {"ligand": "OMe", "count": 3, "distances_Å": {"Hf–O": 1.912}, "bond_order": 1.0, "relaxed_force_constant_N_per_m": 404, "ligand's_intrinsic_charge_e": -0.37}], "angles_degrees": {"C–Hf–O": [104], "O–Hf–O": [114]}, "centre's_charge_e": {"intrinsic": 1.51, "Bader": 2.54}, "dipole_moment_D": 1.82, "highest_filled_level_eV": -6.23, "orbital_gap_eV": 5.89, "zero_point_energy_kJ_per_mol": 566.2, "entropy_at_298_K_J_per_mol_K": 576, "strongest_harmonic_infrared_bands_[cm⁻¹,km/mol]": [[497, 158], [1224, 1306], [1268, 160], [3007, 350], [3074, 220]], "atoms_Å": "Hf 0.000 0.000 0.000; C 1.851 1.421 2.081; C 0.551 0.622 2.067; C -0.581 1.401 2.732; H 2.135 1.720 3.099; H 1.759 2.344 1.499; H 2.689 0.856 1.664; H 0.711 -0.307 2.634; H -0.323 1.699 3.758; H -0.806 2.322 2.186; H -1.506 0.821 2.786; C -2.757 -1.786 0.261; O -1.596 -1.030 0.223; H -3.513 -1.377 -0.417; H -2.559 -2.822 -0.031; H -3.176 -1.792 1.273; C 2.540 -1.738 -1.173; O 1.506 -1.008 -0.610; H 3.317 -1.938 -0.428; H 2.999 -1.191 -2.004; H 2.180 -2.699 -1.555; C -0.473 2.801 -1.670; O -0.257 1.658 -0.916; H 0.184 2.823 -2.545; H -1.510 2.850 -2.018; H -0.273 3.696 -1.072"}}, {"species": "Hf(OMe)3", "name": "trimethoxohafnium", "formula": "C3H9HfO3", "spin": "doublet", "⟨S²⟩_in_ωB97M-V": 0.751, "starts_relaxed": {"by the learned potential": 32, "by DFT, until clearly higher": 1}, "in_PBE0-D3(BJ)": {"bonds_to_the_centre": [{"ligand": "OMe", "count": 3, "distances_Å": {"Hf–O": 1.909}, "bond_order": 1.01, "relaxed_force_constant_N_per_m": 411, "ligand's_intrinsic_charge_e": -0.38}], "angles_degrees": {"O–Hf–O": [120]}, "centre's_charge_e": {"intrinsic": 1.15, "Bader": 2.07}, "centre's_intrinsic_spin_population": 1.04, "dipole_moment_D": 0.01, "highest_filled_level_eV": -4.47, "orbital_gap_eV": 3.16, "zero_point_energy_kJ_per_mol": 324.6, "entropy_at_298_K_J_per_mol_K": 483, "strongest_harmonic_infrared_bands_[cm⁻¹,km/mol]": [[174, 31], [493, 152], [1222, 1393], [3010, 346], [3079, 203]], "atoms_Å": "Hf 0.000 0.000 0.000; C -3.050 -1.047 0.682; O -1.767 -0.606 0.394; H -3.733 -0.807 -0.138; H -3.430 -0.573 1.593; H -3.061 -2.131 0.830; C 1.439 -0.848 -2.841; O 0.834 -0.495 -1.644; H 0.697 -1.205 -3.563; H 2.171 -1.646 -2.682; H 1.959 0.009 -3.280; C 1.607 1.897 2.164; O 0.934 1.097 1.252; H 0.916 2.586 2.661; H 2.382 2.488 1.666; H 2.087 1.282 2.932"}}, {"species": "iPr", "name": "isopropyl radical", "formula": "C3H7", "smiles": "C[CH]C", "spin": "doublet", "⟨S²⟩_in_ωB97M-V": 0.754}], "run_times": ["search over shapes, conformers and spins, with the learned potential OrbMol-v2, 3 runs (10 to 26 atoms): 12 to 201 s each on 4 vCPUs (AMD EPYC, Intel Xeon).", "PBE0-D3(BJ) relaxations and vibrations, in the DFT code (26 atoms): 592 s on 16 vCPUs (AMD EPYC).", "single points in four functionals, with PBE0's charges and bond orders, in the DFT code (26 atoms): 153 s on 16 vCPUs (AMD EPYC).", "PBE0-D3(BJ) relaxations and vibrations, in the DFT code (16 atoms): 288 s on 8 vCPUs (AMD EPYC).", "single points in four functionals, with PBE0's charges and bond orders, in the DFT code (16 atoms): 140 s on 8 vCPUs (AMD EPYC).", "PBE0-D3(BJ) relaxations and vibrations, in the DFT code (10 atoms): 15 s on 4 vCPUs (AMD EPYC).", "single points in four functionals, with PBE0's charges and bond orders, in the DFT code (10 atoms): 28 s on 4 vCPUs (AMD EPYC).", "PBE0 single points without and with spin–orbit coupling, in the DFT code, 2 runs (16 to 26 atoms): 29 to 48 s each on 8 vCPUs (AMD EPYC).", "CCSD(T) in a triple-zeta basis, and MP2 in a quadruple-zeta one, in the DFT code (26 atoms): 40 s on one H200.", "CCSD(T) in a triple-zeta basis, and MP2 in a quadruple-zeta one, in the DFT code, in which at least one calculation stopped for want of memory (16 atoms): 110 s on 16 vCPUs (AMD EPYC).", "CCSD(T) in a triple-zeta basis, and MP2 in a quadruple-zeta one, in the DFT code (16 atoms): 1,003 s on 32 vCPUs (AMD EPYC).", "PBE0 single points without and with spin–orbit coupling, in the DFT code (10 atoms): 13 s on 4 vCPUs (AMD EPYC).", "CCSD(T) in a triple-zeta basis, and MP2 in a quadruple-zeta one, in the DFT code (10 atoms): 24 s on 8 vCPUs (AMD EPYC).", "PBE0-D3(BJ) single points of the two unrelaxed fragments, in the DFT code (16 atoms): 15 s on 8 vCPUs (AMD EPYC)."]}